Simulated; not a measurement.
{"formula": "Rb2Hg3S4", "space_group": "Ibam", "property": "point defect", "of": {"defect": "Rb vacancy"}, "method": {"name": "HSE06 supercell at one k-point, with the atoms held where r²SCAN+rVV10 left them after a search in PBEsol, and corrected for its size", "program": "VASP 6.6.1, with our DFT code for the band gap and the permittivities, and pydefect 0.10.1 for the correction", "known_error": "This sort of defect wasn't checked systematically, but donors' levels deeper than 0.1 eV were 0.3 eV from measured ones on average, and anion vacancies' 0.5 eV; it binds localised holes less deeply than our study in r²SCAN, by up to 2 eV in the widest gaps."}, "notes": ["Charges from +1 to −1 were calculated, in a supercell of 54 atoms whose images lie 11.3 Å apart. There, at one mean-value k-point, away from Γ, VASP relaxed five defect structures with PBEsol, and then, with r²SCAN+rVV10, the best at each charge that the defect held. A relaxation stops, often at its first step in the second functional, once it is predicted to gain under 4 meV more in the first or 8 meV in the second, and that gain is counted. One that runs out of steps may have up to 50 meV left. The size correction (after Kumagai and Oba) uses a static permittivity of 9 to 28 by axis.", "The remaining notes are on the crystal's structure and ground state.", "The gap in r²SCAN+rVV10 is typically 20 to 30% too narrow, by our tests."], "caution": "Some of these results are doubtful; see the notes after them.", "structure": {"cell": {"a": 6.2, "b": 11.28, "c": 14.029}, "sites": [["Rb", "8j", 0.2379, 0.3797, 0], ["Hg", "4a", 0, 0, 0.25], ["Hg", "8g", 0, 0.3435, 0.25], ["S", "16k", 0.2256, 0.1316, 0.1354]], "relaxed_in": "r²SCAN+rVV10", "starting_structure": "a calculated one from the Open Quantum Materials Database"}, "values": {"host_band_gap_eV": 2.73, "stable_charges": [0, -1], "further_charges_may_be_stable": true, "transition_levels": [{"charges": "0/-1", "above_valence_band_eV": null, "below_conduction_band_eV": null}]}, "ground_state": {"method": "r²SCAN+rVV10", "program": "our DFT code", "energy_above_hull_meV_per_atom": 0, "magnetic_order": "none"}, "notes_on_the_results": {"notes": ["VASP then ran HSE06 on two of the defect's structures and on the perfect cell, with the atoms held. Those are the states that were stable in r²SCAN or might become so, and the hybrid hasn't tested any other charge. The valence-band top is the perfect cell's highest level, moved by r²SCAN's step from its k-point to the true top, and the gap of 2.7 eV is HSE06's by our DFT code. These values leave out spin–orbit coupling, which hardly changes the ground state's gap.", "As the Fermi level rises through the gap, the defect's charge goes from 0 to −1. (0/−1) isn't settled: at a charge of 0, the study in r²SCAN, with self-interaction taken out, traps its hole, and the hybrid binds it less than that study does, and by under 0.6 eV if at all, on a structure from that study. It isn't known whether the defect can turn positive.", "Counting from the valence-band top, the study from r²SCAN+rVV10's energies, in the same gap, has (0/−1) at 0.46 eV. That study's energy at a charge of 0 isn't plain r²SCAN's, whose self-interaction tends to spread a carrier. The trapped hole's energy is taken from its orbital, as calculated in the same structure without that carrier.", "At a charge of −1, its 8 nearest S (at first 3.38 to 3.70 Å away) move about 0.05 Å outwards, its 4 nearest Hg (at first 3.83 to 4.10 Å away) move about 0.05 Å inwards, and its nearest Rb (at first 4.01 Å away) moves about 0.45 Å inwards.", "In HSE06 some of the charge is in a band at a charge of 0, so that state is left out.", "With self-interaction taken out, the study in r²SCAN traps a hole 0.46 eV from the valence-band top, at a charge of 0. Methods can differ by half an eV or more on such a carrier, even on one structure.", "These further numbers aren't settled. A state at a charge of 0 isn't counted, since some of the charge is in a band. If it is counted, then by HSE06's own states, at 0 and −1, (0/−1) lies 0.22 eV above the valence-band top. The energy of so spread a hole depends on the cell. At its one k-point, the perfect crystal's highest filled level lies 0.05 eV below the valence-band top, and the hole gains up to 0.09 eV by exchange with itself.", "No starting structure put a second hole into the first one's distortion, so a state with two may lie lower than any here, which would deepen its level or add one.", "HSE06 often makes so wide a gap too narrow, by a few tenths of an eV or, in the widest, by over 2 eV, so levels may lie further from one edge or both than is given, and one just inside the true gap may be missed."]}, "run_times": {"this_property": ["Our DFT code, r²SCAN single point, 2 runs (18 atoms): 13 s (24 k-points) and 29 s (80 k-points) on 4 vCPUs (Intel Xeon).", "Our DFT code, r²SCAN single point with band energies, 2 runs (18 atoms, 24 k-points): 11 s (bands at 33 k-points) and 16 s (bands at 59 k-points) on 16 vCPUs (Intel Xeon).", "Our DFT code, r²SCAN single point with band energies (18 atoms, 45 k-points, bands at 4 k-points): 19 s on 4 vCPUs (Intel Xeon).", "Our DFT code, HSE06 single point with band energies (18 atoms, 24 k-points, bands at 2 k-points): 3.3 min on 16 vCPUs (Intel Xeon).", "Our DFT code, r²SCAN DFPT Γ-point phonons, permittivity and Born charges with their ground state (18 atoms, 45 k-points, further k-points of its own for the field's response): 2.4 min on 16 vCPUs (Intel Xeon).", "pydefect, finite-size charge corrections, 11 runs: 2 to 4 s each on 4 vCPUs (AMD EPYC), summing to 26 s.", "Its runs, timed or not, include those on the perfect crystal, and the semilocal search for the defect's structures."]}}